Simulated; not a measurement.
{"formula": "MgPt2RhO6", "space_group": "Cmmm", "property": "plasma frequency and Fermi velocity", "method": {"name": "r²SCAN", "program": "The DFT code and BoltzTraP2 26.3.1", "known_error": "In our tests on 28 metals, its plasma frequencies missed the measured ones by 13% in the median and were mostly too high, most of all in the magnets Fe and FeSn, at 1.7 and 2.6 times the measured."}, "notes": ["BoltzTraP2 interpolated the bands from 2200 irreducible k-points. The sums over the Fermi surface are at 300 K, without spin–orbit coupling. The plasma frequency is Drude's, unscreened. All electrons are taken to have one mean free path λ, which isn't calculated. Correlations that make electrons heavier are left out.", "These are the figures of the magnetic order that is given, and can change much with that order.", "The remaining notes are on the crystal's structure and ground state.", "Without a U, r²SCAN can turn an insulating oxide or halide with moments into a metal.", "r²SCAN can give a metal moments that are too large, or that the real one lacks, and can choose the wrong order."], "caution": "Some of these results are doubtful; see the notes after them.", "structure": {"cell": {"a": 7.076, "b": 9.992, "c": 3.138}, "sites": [["Mg", "2a", 0, 0, 0], ["Pt", "4f", 0.25, 0.25, 0.5], ["Rh", "2b", 0.5, 0, 0], ["O", "4j", 0, 0.1477, 0.5], ["O", "8p", 0.2088, 0.3724, 0]], "relaxed_in": "r²SCAN", "starting_structure": "a calculated one from the Open Quantum Materials Database"}, "values": {"plasma_frequency_eV": 2.13, "rms_fermi_velocity_1e5_m_per_s": 2.27, "resistivity_times_mean_free_path_1e-16_ohm_m2": 36.0, "lowest_plasma_frequency_eV": 0.67, "highest_plasma_frequency_eV": 3.48, "resistivity_times_mean_free_path_along_best_axis_1e-16_ohm_m2": 17.0, "resistivity_times_mean_free_path_along_worst_axis_1e-16_ohm_m2": 123, "spin_polarisation_of_current_percent": 14}, "ground_state": {"method": "r²SCAN", "program": "dft", "energy_above_hull_meV_per_atom": 64, "magnetic_order": "ferromagnetic", "kind_of_order_is_decided_in_this_method": false}, "notes_on_the_results": {"notes": ["The plasma frequency is 3.48 eV along c, 0.99 along a and 0.67 along b, with a root mean square of 2.13.", "The resistivity times λ is 17.0 × 10⁻¹⁶ Ω m² along c, 61.2 along a and 123 along b, with a harmonic mean of 36.0.", "The mean plasma frequency is 1.60 eV for the majority spin and 1.40 eV for the minority spin, which add in squares. In these sums the two spins have 0.02 and 0.35 states per eV and atom, with root-mean-square velocities of 7.16 and 1.54 × 10⁵ m/s. With one relaxation time, the current's spin polarisation is 14%, in favour of the majority spin.", "Its free electrons move almost only along one direction. Such a metal often opens a gap by a Peierls distortion, which needs a larger cell or less symmetry than the relaxation allows.", "The remaining notes are on the crystal's structure and ground state.", "The magnetic order is undecided, since the lowest states are too close to rank with confidence."]}, "run_times": {"this_property": ["r²SCAN single point with band energies, 9 runs (10 atoms, 768 k-points, spin-polarised): from 14 s (bands at 734 k-points) to 37 s (bands at 320 k-points) on 16 vCPUs, summing to 3.7 min.", "BoltzTraP2, band interpolation and Boltzmann transport, 4 runs (10 atoms, 5 bands): from 3 s (120 irreducible k-points) to 23 s (2,200 irreducible k-points) on 4 vCPUs (AMD EPYC), summing to 34 s.", "Together these used 62 vCPU-minutes."]}}